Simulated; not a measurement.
{"reaction": "HfF4(PMe3) → HfF4 + PMe3", "what": "Loss of PMe3 from tetrafluoro(trimethylphosphine)hafnium as a neutral molecule, in the gas", "ligands": {"PMe3": "trimethylphosphine"}, "about": "Each species is calculated as one uncharged molecule in vacuum, in its lowest form found, whatever its form in a real solid, liquid or vapour. Molecules are chosen to fill series, and some have never been made.", "series": ["Loss of PMe3 from MF4(PMe3) as a neutral molecule, in the gas", "Loss of L from HfF4L as a neutral molecule, in the gas", "Loss of PMe3 from Hf(PMe3)Z4 as a neutral molecule, in the gas"], "method": {"program": "Our DFT code, in Gaussian basis sets, with all electrons and scalar relativity (X2C).", "structures": "Shapes, conformers and spins were searched with the learned potential OrbMol-v2. The lowest few of each spin were then relaxed in PBE0-D3(BJ), which also gave the harmonic vibrations. That used x2c-TZVPPall on C and H, and the energies' basis on other atoms.", "energies": "Single points on those structures, each with a search for lower electronic states, in x2c-TZVPPall (quadruple zeta from K on) with added diffuse functions, and with no counterpoise correction. Open shells are unrestricted, and so is a singlet where that lowers it. Each species has the spin that is lowest in ωB97M-V, which is the main method. ωB97M(2) is a double hybrid.", "CCSD(T)": "On restricted Hartree–Fock orbitals, in x2c-TZVPPall, plus MP2's change on going to x2c-QZVPPall with added diffuse functions. Hf to Hg instead have cc-pwCVTZ-PP and cc-pwCVQZ-PP, with core potentials. The valence is correlated, with any shells just under it, and the rest is frozen. It isn't extrapolated to a complete basis.", "ωB97M-V in PySCF": "A repeat in a second code, PySCF, on the same structures, in def2-TZVPPD, which has core potentials beyond Kr and otherwise no relativity.", "thermal_terms": "An ideal gas at 1 bar, of rigid rotors with PBE0-D3(BJ)'s unscaled harmonic vibrations. The entropy of modes under about 100 cm⁻¹ is damped by Grimme's formula. Only one conformer counts, so entropies and free energies of floppy molecules are rough. All the methods share these terms, and the spin–orbit shift.", "charges_and_bond_orders": "Intrinsic charges and spin populations come from our DFT code's own form of intrinsic atomic orbitals, and bond orders are Wiberg–Mayer indices in similar orbitals.", "spin_orbit_coupling": "Its shift is that of self-consistent two-component PBE0, in a triple-zeta basis with spin–orbit core potentials on heavy atoms. A light degenerate radical has its first-order lowering instead, and a free F, Cl or Br atom has its hydride's shift plus that lowering (an atom's from our DFT code's built-in PBE atom)."}, "check_against_measurements": "This reaction counts as unchecked, as the check had too few cases like it. On 25 measured binding enthalpies of neutral ligands (mostly CO on transition metals, and amines and ethers on group 13), ωB97M-V is off by a mean of 13 kJ/mol (12%), and misses the marks that were set beforehand.", "check_of_the_search": "Of 139 random reactions that were searched again, with 2.5 times the effort and other random starts, 0 of 263 species and 2 of 32 saddles came out over 4 kJ/mol lower. The largest fall in a barrier was 41 kJ/mol (13%). The reaction enthalpies moved by a mean of 0.1 kJ/mol (0.04%). That leaves out 1 whose repeat hadn't ended.", "products_less_reactants": {"enthalpy_at_298_K_kJ_per_mol": {"ωB97M-V": 85.1, "PBE0-D3(BJ)": 89.0, "r²SCAN-D4": 87.0, "ωB97M(2)": 88.1, "CCSD(T)": 83.3, "ωB97M-V in PySCF": 86.3}, "agreement": "The 6 values agree on its sign. They span 6 kJ/mol, or 7% of ωB97M-V's.", "its_parts_kJ_per_mol": {"ωB97M-V electronic energy": 91.5, "spin–orbit shift": 0.0, "PBE0-D3(BJ) zero-point energy": -4.0, "heating to 298 K": -2.3}, "PBE0-D3(BJ)_entropy_at_298_K_J_per_mol_K": 143, "ωB97M-V_Gibbs_energy_at_1_bar_kJ_per_mol": {"298 K": 42, "500 K": 10, "700 K": -22}, "D3(BJ)_dispersion's_part_of_PBE0's_value_kJ_per_mol": 14.0}, "the_broken_bond_in_PBE0-D3(BJ)": {"ligand": "PMe3", "distances_Å": {"Hf–P": 2.837}, "bond_order": 0.38, "relaxed_force_constant_N_per_m": 67, "ligand's_intrinsic_charge_e": 0.25, "ligand's_Bader_charge_e": 0.15, "electronic_energy_to_part_the_unrelaxed_fragments_kJ_per_mol": 128, "their_relaxation_afterwards_kJ_per_mol": {"the rest": -25, "the ligand": -8}}, "ceilings_on_the_rate": {"method": "A rough ceiling, as no path was searched: the equilibrium constant, times the rate at which the two products would rejoin if every collision of hard spheres 5 Å across did so, and at most kT/h. A barrier to rejoining, a change of spin or the need to line up makes the real rate lower, perhaps by powers of ten. It's the forward rate alone, in the high-pressure limit, so a small molecule at a reactor's pressure can be far slower, and a surface far faster. The rates aren't checked against measurements, and an error of 10 kJ/mol changes one 8-fold at 300 °C. The methods share their entropies, whose error can be tenfold too, and isn't in the spread.", "200 °C": {"log10_of_the_rate_per_s": {"ωB97M-V": 8.1, "PBE0-D3(BJ)": 7.7, "r²SCAN-D4": 7.9, "ωB97M(2)": 7.8, "CCSD(T)": 8.3}, "spread_across_methods_in_powers_of_ten": 0.6, "in_ωB97M-V": {"set_by": "the products' parting", "ΔH_kJ_per_mol": 82, "log10_of_the_prefactor_of_exp(−ΔH/RT)_per_s": 17.2}}, "300 °C": {"log10_of_the_rate_per_s": {"ωB97M-V": 9.8, "PBE0-D3(BJ)": 9.4, "r²SCAN-D4": 9.6, "ωB97M(2)": 9.5, "CCSD(T)": 10.0}, "spread_across_methods_in_powers_of_ten": 0.5, "in_ωB97M-V": {"set_by": "the products' parting", "ΔH_kJ_per_mol": 81, "log10_of_the_prefactor_of_exp(−ΔH/RT)_per_s": 17.1}}, "400 °C": {"log10_of_the_rate_per_s": {"ωB97M-V": 11.0, "PBE0-D3(BJ)": 10.7, "r²SCAN-D4": 10.8, "ωB97M(2)": 10.7, "CCSD(T)": 11.1}, "spread_across_methods_in_powers_of_ten": 0.4, "in_ωB97M-V": {"set_by": "the products' parting", "ΔH_kJ_per_mol": 79, "log10_of_the_prefactor_of_exp(−ΔH/RT)_per_s": 17.1}}}, "species": [{"species": "HfF4(PMe3)", "name": "tetrafluoro(trimethylphosphine)hafnium", "formula": "C3H9F4HfP", "spin": "singlet", "starts_relaxed": {"by the learned potential": 40, "by DFT, until clearly higher": 3}, "in_PBE0-D3(BJ)": {"bonds_to_the_centre": [{"ligand": "F", "count": 4, "distances_Å": {"Hf–F": 1.912}, "bond_order": 0.79, "relaxed_force_constant_N_per_m": 361, "ligand's_intrinsic_charge_e": -0.53}, {"ligand": "PMe3", "count": 1, "distances_Å": {"Hf–P": 2.837}, "bond_order": 0.38, "relaxed_force_constant_N_per_m": 67, "ligand's_intrinsic_charge_e": 0.25}], "angles_degrees": {"F–Hf–F": [100, 117], "F–Hf–P": [80, 180]}, "centre's_charge_e": {"intrinsic": 1.83, "Bader": 2.78}, "dipole_moment_D": 6.45, "highest_filled_level_eV": -7.85, "orbital_gap_eV": 7.33, "zero_point_energy_kJ_per_mol": 320.5, "entropy_at_298_K_J_per_mol_K": 500, "strongest_harmonic_infrared_bands_[cm⁻¹,km/mol]": [[198, 73], [616, 437], [643, 55], [966, 54], [982, 50]], "atoms_Å": "Hf 0.000 0.000 0.000; F 1.905 -0.102 0.128; F -0.961 -1.652 -0.089; F -0.417 0.516 1.791; F -0.736 1.494 -0.940; C 1.469 -2.361 -2.819; P 0.608 -0.767 -2.663; C 1.677 0.394 -3.567; C -0.844 -0.951 -3.742; H 2.410 -2.315 -2.269; H 1.672 -2.607 -3.862; H 0.853 -3.145 -2.376; H 1.872 0.051 -4.584; H 1.193 1.371 -3.602; H 2.622 0.500 -3.033; H -0.558 -1.247 -4.753; H -1.510 -1.704 -3.319; H -1.382 -0.003 -3.781"}}, {"species": "HfF4", "name": "hafnium tetrafluoride", "formula": "F4Hf", "spin": "singlet", "starts_relaxed": {"by the learned potential": 16, "by DFT, until clearly higher": 3}, "in_PBE0-D3(BJ)": {"bonds_to_the_centre": [{"ligand": "F", "count": 4, "distances_Å": {"Hf–F": 1.887}, "bond_order": 0.84, "relaxed_force_constant_N_per_m": 435, "ligand's_intrinsic_charge_e": -0.5}], "angles_degrees": {"F–Hf–F": [109, 110]}, "centre's_charge_e": {"intrinsic": 1.99, "Bader": 2.82}, "dipole_moment_D": 0.0, "highest_filled_level_eV": -12.18, "orbital_gap_eV": 11.22, "zero_point_energy_kJ_per_mol": 21.0, "entropy_at_298_K_J_per_mol_K": 327, "strongest_harmonic_infrared_bands_[cm⁻¹,km/mol]": [[166, 71], [661, 463]], "atoms_Å": "Hf 0.000 0.000 0.000; F 1.370 -1.040 -0.776; F 0.581 1.788 0.159; F -0.416 -0.680 1.710; F -1.536 -0.066 -1.095"}}, {"species": "PMe3", "name": "trimethylphosphine", "formula": "C3H9P", "smiles": "CP(C)C", "spin": "singlet"}], "run_times": ["search over shapes, conformers and spins, with the learned potential OrbMol-v2, 3 runs (5 to 18 atoms): 17 to 167 s each on 4 vCPUs (AMD EPYC).", "PBE0-D3(BJ) relaxations and vibrations, in our DFT code (18 atoms): 537 s on 8 vCPUs (AMD EPYC).", "single points in four functionals, with PBE0's charges and bond orders, in our DFT code (18 atoms): 187 s on 8 vCPUs (AMD EPYC).", "PBE0-D3(BJ) relaxations and vibrations, in our DFT code, 2 runs (5 to 13 atoms): 23 to 334 s each on 4 vCPUs (AMD EPYC).", "single points in four functionals, with PBE0's charges and bond orders, in our DFT code, 2 runs (5 to 13 atoms): 33 to 56 s each on 4 vCPUs (AMD EPYC).", "PBE0 single points without and with spin–orbit coupling, in our DFT code (18 atoms): 18 s on 8 vCPUs (AMD EPYC).", "CCSD(T) in a triple-zeta basis, and MP2 in a quadruple-zeta one, in our DFT code (18 atoms): 667 s on 32 vCPUs (AMD EPYC).", "PBE0 single points without and with spin–orbit coupling, in our DFT code, 2 runs (5 to 13 atoms): 4 to 5 s each on 4 vCPUs (AMD EPYC).", "CCSD(T) in a triple-zeta basis, and MP2 in a quadruple-zeta one, in our DFT code (5 atoms): 28 s on 8 vCPUs (AMD EPYC).", "CCSD(T) in a triple-zeta basis, and MP2 in a quadruple-zeta one, in our DFT code (13 atoms): 18 s on 16 vCPUs (AMD EPYC).", "PBE0-D3(BJ) single points of the two unrelaxed fragments, in our DFT code (5 atoms): 12 s on 8 vCPUs (AMD EPYC)."]}